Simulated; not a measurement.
{"stack": "monoclinic HfO₂(010) between TiN(001) electrodes", "model": "The clean cell has 288 atoms and an area of 107 Å², with sides of 10.6 and 10.7 Å. It repeats the electrode and the oxide with no vacuum, so it's a shorted capacitor with two interfaces, whose outer planes of metal are 21.5 Å apart. The electrode is 5 atomic planes of rock-salt TiN(001). It's strained by +2.5% and −3.0% in the plane, to fit the oxide, which has r²SCAN's lattice. The oxide has its exact formula, with no further oxygen for the electrode. From interface 1 to 2, its planes of 8 cations have 12, 12, 16, 16, 16, 16, 13 and 11 O atoms before, between and after them. The electrode has drawn O outwards, so that the oxide's outer layers are rebuilt and have O vacancies of their own. The learned potential PET-MAD annealed its faces from 2200 K, with springs that kept the electrode whole and the layers from mixing. r²SCAN took the lowest of 3 such stacks, tried 14 local disturbances on it (none of the last round lowered it by over 0.06 eV), and relaxed its atoms and period. It is one model, and a real interface has many structures. ", "method": "Plane-wave PAW DFT, with waves that fade out about a cutoff of 510 eV and end at 561, a shifted 2×2×1 k-mesh and 0.2 eV of Gaussian smearing, extrapolated to none. The meta-GGA r²SCAN relaxed all the atoms. The screened hybrid HSE06, the meta-GGA LAK and the GGA PBEsol are single points on its structures. Each functional's last run had a search for lower electronic states, and a free spin unless a note says otherwise. A hybrid gives the oxide the widest gap of these, and is the least suited to the metal. The edges of monoclinic HfO₂ are its own crystal's, unstrained, over the whole zone and with r²SCAN's shift from spin–orbit coupling. The edges are lined up by the potential at the oxide's inner atoms, and followed along its slope to 2 Å from the metal's outer plane.", "known_errors": "Against 10 measured barriers for electrons, in stacks with stoichiometric interfaces, HSE06 was 1.34 eV off on average (42% of their size), mostly too low. That failed our check, as it did no better between like cases than predicting no change. Against 8 measured barriers for electrons, in stacks with oxidised interfaces, HSE06 was 0.80 eV off on average (25% of their size), mostly too low. That failed our check, as it did no better between like cases than predicting no change. A defect's shift of the barrier had the measured sign in 9 of 9 cases in HSE06, as a median over sites, though 7 of those medians were under 0.1 eV. No formation energy or size of a shift was checked.", "notes": ["The clean oxide has filled states of its own in its gap, 0.6 eV under the Fermi level in r²SCAN."], "barriers_from_the_fermi_level_eV": {"interface 1": {"holes": {"HSE06": 4.67, "LAK": 3.98, "r²SCAN": 3.81, "PBEsol": 3.33}}, "interface 2": {"holes": {"HSE06": 4.63, "LAK": 3.91, "r²SCAN": 3.79, "PBEsol": 3.37}}}, "rise_of_an_electron's_energy_towards_interface_2_eV_per_nm": {"HSE06": {"monoclinic HfO₂(010)": 0.02}, "LAK": {"monoclinic HfO₂(010)": 0.04}, "r²SCAN": {"monoclinic HfO₂(010)": 0.01}, "PBEsol": {"monoclinic HfO₂(010)": -0.02}}, "bader_electrons_gained_by_the_electrode_per_nm2_of_interface": {"HSE06": -1.04, "LAK": -1.0, "r²SCAN": -1.0, "PBEsol": -0.98}, "states_at_the_fermi_level_per_eV_and_oxide_atom_by_distance_from_interface_1": {"HSE06": {"3 Å": 0.031, "6 Å": 0.001, "8 Å": 0.0, "11 Å": 0.0, "13 Å": 0.0, "16 Å": 0.001, "19 Å": 0.025}, "LAK": {"3 Å": 0.039, "6 Å": 0.001, "8 Å": 0.0, "11 Å": 0.0, "13 Å": 0.0, "16 Å": 0.003, "19 Å": 0.034}, "r²SCAN": {"3 Å": 0.042, "6 Å": 0.001, "8 Å": 0.0, "11 Å": 0.0, "13 Å": 0.0, "16 Å": 0.004, "19 Å": 0.035}, "PBEsol": {"3 Å": 0.049, "6 Å": 0.003, "8 Å": 0.0, "11 Å": 0.0, "13 Å": 0.002, "16 Å": 0.022, "19 Å": 0.064}}, "bonds_from_the_electrode_to_the_oxide_in_r²SCAN": {"interface 1": {"N–Hf": {"per_nm2": 6.6, "mean_angstrom": 2.35}, "Ti–O": {"per_nm2": 11.2, "mean_angstrom": 2.16}}, "interface 2": {"N–Hf": {"per_nm2": 4.7, "mean_angstrom": 2.45}, "Ti–O": {"per_nm2": 10.3, "mean_angstrom": 2.12}}}, "structure_in_r²SCAN": {"lattice_angstrom": [[10.59, 0.0, 0.0], [3.613, 10.088, 0.0], [0.102, 0.183, 29.95]], "atoms_angstrom": ["N 6.58 9.46 0.02", "N 4.18 7.80 -0.19", "N 10.71 8.65 0.07", "N 8.32 6.97 -0.07", "N 5.96 5.29 0.02", "N 3.59 3.60 -0.06", "Ti 8.65 9.08 0.01", "Ti 6.28 7.39 0.02", "Ti 3.89 5.79 -0.00", "N 12.42 6.14 0.02", "N 10.06 4.47 -0.01", "N 7.70 2.79 -0.05", "N 5.31 1.07 0.07", "Ti 12.70 8.24 0.16", "Ti 10.40 6.57 -0.01", "Ti 8.03 4.89 0.03", "Ti 5.71 3.16 0.06", "Ti 3.29 1.37 0.03", "Ti 0.86 -0.26 0.07", "N 11.77 1.88 -0.06", "N 9.41 0.23 0.07", "Ti 12.07 4.10 0.07", "Ti 9.70 2.35 0.07", "Ti 7.37 0.65 0.05", "N 8.62 9.06 2.13", "N 6.27 7.38 2.10", "N 3.90 5.70 2.10", "Ti 6.58 9.47 2.13", "Ti 4.22 7.79 2.09", "N 12.74 8.23 2.13", "N 10.37 6.55 2.13", "N 8.01 4.87 2.10", "N 5.64 3.18 2.11", "N 3.27 1.49 2.09", "N 0.90 -0.19 2.12", "Ti 10.66 8.64 2.17", "Ti 8.32 6.97 2.11", "Ti 5.95 5.29 2.11", "Ti 3.58 3.62 2.07", "N 12.11 4.02 2.11", "N 9.75 2.36 2.12", "N 7.38 0.67 2.14", "Ti 12.42 6.11 2.14", "Ti 10.07 4.47 2.11", "Ti 7.70 2.78 2.13", "Ti 5.32 1.07 2.15", "Ti 11.80 1.91 2.09", "Ti 9.43 0.27 2.16", "N 6.57 9.48 4.24", "N 4.21 7.80 4.21", "N 10.68 8.65 4.27", "N 8.32 6.97 4.25", "N 5.95 5.28 4.23", "N 3.58 3.60 4.21", "Ti 8.63 9.05 4.26", "Ti 6.26 7.37 4.24", "Ti 3.90 5.69 4.24", "N 12.43 6.12 4.25", "N 10.06 4.45 4.25", "N 7.69 2.77 4.24", "N 5.32 1.09 4.24", "Ti 12.74 8.23 4.25", "Ti 10.37 6.55 4.28", "Ti 8.01 4.87 4.25", "Ti 5.63 3.20 4.20", "Ti 3.26 1.51 4.21", "Ti 0.90 -0.19 4.22", "N 11.80 1.92 4.20", "N 9.43 0.24 4.24", "Ti 12.12 4.03 4.21", "Ti 9.75 2.35 4.22", "Ti 7.38 0.67 4.26", "N 8.63 9.08 6.35", "N 6.26 7.37 6.34", "N 3.89 5.69 6.34", "Ti 6.58 9.48 6.36", "Ti 4.21 7.79 6.32", "N 12.74 8.23 6.34", "N 10.38 6.55 6.36", "N 8.00 4.86 6.36", "N 5.63 3.19 6.38", "N 3.27 1.50 6.32", "N 0.90 -0.18 6.32", "Ti 10.67 8.65 6.40", "Ti 8.32 6.96 6.40", "Ti 5.94 5.26 6.35", "Ti 3.58 3.59 6.34", "N 12.12 4.02 6.34", "N 9.75 2.35 6.33", "N 7.38 0.67 6.37", "Ti 12.43 6.12 6.37", "Ti 10.06 4.44 6.40", "Ti 7.67 2.78 6.34", "Ti 5.32 1.11 6.33", "Ti 11.82 1.94 6.29", "Ti 9.45 0.25 6.33", "N 6.57 9.46 8.54", "N 4.21 7.80 8.40", "N 10.67 8.68 8.56", "N 8.35 6.96 8.55", "N 5.93 5.26 8.56", "N 3.54 3.58 8.47", "Ti 8.61 9.17 8.37", "Ti 6.19 7.35 8.38", "Ti 3.90 5.69 8.40", "N 12.44 6.16 8.56", "N 10.05 4.43 8.58", "N 7.67 2.77 8.46", "N 5.33 1.09 8.46", "Ti 12.82 8.28 8.38", "Ti 10.42 6.53 8.39", "Ti 7.93 4.76 8.41", "Ti 5.57 3.14 8.61", "Ti 3.25 1.52 8.39", "Ti 0.90 -0.17 8.37", "N 11.81 1.93 8.36", "N 9.46 0.25 8.48", "Ti 12.14 3.98 8.39", "Ti 9.80 2.28 8.38", "Ti 7.39 0.79 8.42", "O 24.65 16.66 10.69", "O 20.58 17.41 10.50", "O 19.44 13.43 10.62", "O 13.54 12.34 10.48", "O 22.18 15.01 10.59", "O 18.05 15.71 10.50", "O 23.24 8.35 10.57", "O 17.40 11.42 10.44", "Hf 19.92 15.32 11.26", "Hf 13.62 14.24 10.77", "Hf 21.24 8.95 10.71", "Hf 17.01 9.49 10.76", "Hf 22.54 16.99 10.69", "Hf 16.24 16.39 10.86", "Hf 23.91 10.42 11.16", "Hf 17.43 13.15 11.36", "O 19.48 16.75 12.61", "O 16.19 16.25 12.86", "O 21.92 10.73 10.55", "O 15.89 12.78 12.71", "O 18.33 14.36 12.83", "O 13.32 14.29 12.80", "O 19.17 8.99 10.72", "O 15.10 9.89 10.46", "O 20.96 14.37 12.89", "O 15.71 14.32 10.60", "O 16.88 9.34 12.82", "O 10.99 9.00 12.79", "O 22.73 16.91 12.86", "O 17.55 19.19 12.86", "O 18.40 11.80 12.88", "O 12.94 11.48 12.92", "Hf 24.11 17.91 13.99", "Hf 19.02 18.15 13.78", "Hf 19.65 13.11 13.87", "Hf 14.35 12.81 13.85", "Hf 22.44 15.11 14.12", "Hf 17.10 15.26 14.30", "Hf 17.95 10.37 14.25", "Hf 12.70 9.96 14.29", "O 24.19 16.21 14.93", "O 18.69 16.35 15.01", "O 19.77 11.27 14.88", "O 14.37 11.12 14.98", "O 20.19 18.96 15.35", "O 14.86 18.83 15.38", "O 21.03 13.85 15.35", "O 15.70 13.89 15.23", "O 22.80 18.93 15.15", "O 17.53 18.81 15.47", "O 18.41 13.81 15.39", "O 13.05 13.80 15.37", "O 21.50 16.34 15.58", "O 16.18 16.29 15.81", "O 22.38 11.23 15.71", "O 17.03 11.34 15.68", "Hf 19.79 15.28 16.37", "Hf 14.50 15.20 16.43", "Hf 20.67 10.24 16.39", "Hf 15.32 10.16 16.47", "Hf 21.52 18.00 16.80", "Hf 16.23 17.99 16.92", "Hf 22.37 12.97 16.84", "Hf 17.08 13.01 16.87", "O 19.84 16.99 17.51", "O 14.48 16.95 17.54", "O 20.64 11.92 17.51", "O 15.35 11.94 17.51", "O 18.51 14.39 17.88", "O 13.21 14.35 17.89", "O 19.34 9.30 17.78", "O 14.06 9.32 17.94", "O 21.15 14.38 17.96", "O 15.86 14.37 17.96", "O 16.72 9.33 17.96", "O 11.40 9.32 17.99", "O 22.44 16.96 18.31", "O 17.16 16.96 18.38", "O 18.00 11.93 18.32", "O 12.68 11.91 18.35", "Hf 24.16 18.02 18.99", "Hf 18.90 18.01 19.03", "Hf 19.75 13.00 19.00", "Hf 14.42 12.98 19.02", "Hf 22.44 15.21 19.44", "Hf 17.16 15.22 19.46", "Hf 17.99 10.20 19.42", "Hf 12.67 10.19 19.46", "O 24.17 16.29 20.11", "O 18.90 16.27 20.10", "O 19.74 11.25 20.10", "O 14.42 11.24 20.09", "O 20.16 18.90 20.46", "O 14.86 18.88 20.50", "O 21.03 13.83 20.47", "O 15.73 13.84 20.46", "O 22.81 18.90 20.53", "O 17.52 18.89 20.57", "O 18.39 13.84 20.57", "O 13.08 13.83 20.56", "O 21.51 16.29 20.89", "O 16.26 16.29 20.95", "O 22.37 11.24 20.97", "O 17.09 11.24 20.90", "Hf 19.82 15.23 21.61", "Hf 14.51 15.23 21.57", "Hf 20.63 10.22 21.61", "Hf 15.33 10.24 21.59", "Hf 21.52 18.01 21.99", "Hf 16.24 18.03 22.03", "Hf 22.43 12.95 22.11", "Hf 17.11 12.94 22.05", "O 19.78 16.98 22.70", "O 14.54 16.92 22.74", "O 20.67 11.89 22.82", "O 15.36 11.96 22.68", "O 18.53 14.37 23.11", "O 13.23 14.44 23.03", "O 19.32 9.34 23.08", "O 14.04 9.40 23.06", "O 21.15 14.34 23.10", "O 15.96 14.35 23.10", "O 16.72 9.34 23.07", "O 11.41 9.31 23.12", "O 22.46 16.95 23.43", "O 17.16 17.06 23.59", "O 17.94 11.92 23.60", "O 12.89 11.92 23.54", "Hf 24.15 18.00 24.17", "Hf 18.91 18.20 24.16", "Hf 19.67 12.99 24.27", "Hf 14.50 13.14 24.21", "Hf 22.38 15.24 24.60", "Hf 17.21 15.30 24.55", "Hf 17.93 10.07 24.63", "Hf 12.62 10.11 24.65", "O 23.82 16.44 25.58", "O 18.93 16.64 25.53", "O 19.41 11.34 25.53", "O 15.11 11.93 25.64", "O 20.07 19.15 25.61", "O 14.76 18.97 25.57", "O 21.00 14.01 25.61", "O 15.85 14.12 27.88", "O 22.76 18.81 25.59", "O 17.50 18.95 25.69", "O 18.34 14.05 25.72", "O 12.99 13.87 25.63", "O 22.33 15.15 27.73", "O 18.32 16.01 27.85", "O 22.18 11.44 25.76", "O 15.48 14.89 25.46", "Hf 20.24 15.52 26.92", "Hf 14.14 14.95 27.05", "Hf 20.59 10.15 26.63", "Hf 15.37 11.91 27.63", "Hf 22.70 17.36 27.24", "Hf 18.76 18.21 27.23", "Hf 22.12 12.95 27.22", "Hf 17.92 13.83 27.78", "O 20.64 17.45 27.75", "O 14.00 16.74 27.93", "O 21.54 11.16 28.06", "O 17.39 11.90 27.80", "O 20.04 13.60 27.89", "O 13.49 12.89 27.88", "O 19.50 9.16 27.99", "O 15.09 9.98 27.94"]}, "run_times": ["relaxation with r²SCAN (288 atoms): 193 s on 16 vCPUs (AMD EPYC).", "single point with r²SCAN (288 atoms): 768 s on 32 vCPUs (AMD EPYC).", "single point with HSE06 (288 atoms): 215 s on one H200.", "single point with LAK (288 atoms): 1,003 s on 32 vCPUs (Intel Xeon).", "single point with PBEsol (288 atoms): 452 s on 32 vCPUs (AMD EPYC)."]}